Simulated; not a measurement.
{"formula": "TiMo2CoP4", "space_group": "P-3m1", "property": "plasma frequency and Fermi velocity", "method": {"name": "r²SCAN", "program": "The DFT code and BoltzTraP2 26.3.1", "known_error": "In our tests on 28 metals, its plasma frequencies missed the measured ones by 13% in the median and were mostly too high, most of all in the magnets Fe and FeSn, at 1.7 and 2.6 times the measured."}, "notes": ["BoltzTraP2 interpolated the bands from 553 irreducible k-points. The sums over the Fermi surface are at 300 K, without spin–orbit coupling. The plasma frequency is Drude's, unscreened. All electrons are taken to have one mean free path λ, which isn't calculated. Correlations that make electrons heavier are left out.", "The remaining notes are on the crystal's structure and ground state.", "r²SCAN puts the magnetic metals Cr, Fe and Co too low in energy beside many of their compounds, so one that has been made can seem unstable, most of all where that element is among its competing phases."], "structure": {"cell": {"a": 3.278, "c": 11.986}, "sites": [["Ti", "1a", 0, 0, 0], ["Mo", "2c", 0, 0, 0.2691], ["Co", "1b", 0, 0, 0.5], ["P", "2d", "1/3", "2/3", 0.1363], ["P", "2d", "1/3", "2/3", 0.3992]], "relaxed_in": "r²SCAN", "starting_structure": "a calculated one from the Open Quantum Materials Database"}, "values": {"plasma_frequency_eV": 3.68, "rms_fermi_velocity_1e5_m_per_s": 3.61, "resistivity_times_mean_free_path_1e-16_ohm_m2": 14.1, "lowest_plasma_frequency_eV": 3.56, "highest_plasma_frequency_eV": 3.91, "resistivity_times_mean_free_path_along_best_axis_1e-16_ohm_m2": 13.9, "resistivity_times_mean_free_path_along_worst_axis_1e-16_ohm_m2": 14.2}, "ground_state": {"method": "r²SCAN", "program": "dft", "energy_above_hull_meV_per_atom": 41, "magnetic_order": "none"}, "notes_on_the_results": {"notes": ["The plasma frequency is 3.56 eV in the ab plane and 3.91 along c, with a root mean square of 3.68. On their own k-mesh, these sums have 0.55 states per eV and atom at the Fermi level.", "The resistivity times λ is 14.2 × 10⁻¹⁶ Ω m² in the ab plane and 13.9 along c, with a harmonic mean of 14.1."]}, "run_times": {"this_property": ["r²SCAN single point with band energies (8 atoms, 576 k-points, bands at 88 k-points): 18 s on 4 vCPUs (AMD EPYC).", "r²SCAN single point with band energies, 4 runs (8 atoms, 576 k-points): from 8 s (bands at 216 k-points) to 12 s (bands at 320 k-points) on 16 vCPUs (AMD EPYC), summing to 42 s.", "BoltzTraP2, band interpolation and Boltzmann transport, 3 runs (8 atoms, 4 bands): from 3 s (216 irreducible k-points) to 6 s (553 irreducible k-points) on 4 vCPUs (AMD EPYC), summing to 13 s.", "Together these used 13 vCPU-minutes."]}}